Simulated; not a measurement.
{"formula": "Y6Pt2AsSe3", "space_group": "C2/m", "property": "plasma frequency and Fermi velocity", "method": {"name": "r²SCAN", "program": "The DFT code and BoltzTraP2 26.3.1", "known_error": "In our tests on 28 metals, its plasma frequencies missed the measured ones by 13% in the median and were mostly too high, most of all in the magnets Fe and FeSn, at 1.7 and 2.6 times the measured."}, "notes": ["BoltzTraP2 interpolated the bands from 787 irreducible k-points. The sums over the Fermi surface are at 300 K, without spin–orbit coupling. The plasma frequency is Drude's, unscreened. All electrons are taken to have one mean free path λ, which isn't calculated. Correlations that make electrons heavier are left out.", "These are the figures of the magnetic order that is given, and can change much with that order."], "structure": {"cell": {"a": 18.297, "b": 4.044, "c": 8.323, "beta": 106.49}, "sites": [["Y", "4i", 0.1657, 0, 0.5892], ["Y", "4i", 0.1669, 0, 0.1179], ["Y", "4i", 0.4895, 0, 0.7518], ["Pt", "4i", 0.3265, 0, 0.6421], ["As", "2a", 0, 0, 0], ["Se", "2c", 0, 0, 0.5], ["Se", "4i", 0.3389, 0, 0.15]], "relaxed_in": "r²SCAN", "starting_structure": "a calculated one from the Alexandria database"}, "values": {"plasma_frequency_eV": 1.57, "rms_fermi_velocity_1e5_m_per_s": 3.08, "resistivity_times_mean_free_path_1e-16_ohm_m2": 69.0, "lowest_plasma_frequency_eV": 1.07, "highest_plasma_frequency_eV": 2.24, "resistivity_times_mean_free_path_along_best_axis_1e-16_ohm_m2": 37.6, "resistivity_times_mean_free_path_along_worst_axis_1e-16_ohm_m2": 125}, "ground_state": {"method": "r²SCAN", "program": "dft", "energy_above_hull_meV_per_atom": 43, "magnetic_order": "antiferromagnetic"}, "notes_on_the_results": {"notes": ["The plasma frequency is 2.24 eV along b, 1.09 at 24° from [101] and 1.07 at 18° from [10−1], with a root mean square of 1.57. On their own k-mesh, these sums have 0.24 states per eV and atom at the Fermi level.", "The resistivity times λ is 37.6 × 10⁻¹⁶ Ω m² along b, 112 at 4° from the normal to the bc plane and 125 at 4° from c, with a harmonic mean of 69.0.", "The remaining notes are on the crystal's structure and ground state.", "Each spin is spread over several atoms or lies between them. The spin density's absolute value adds up to 1.57 μB per formula unit, and the moments within atomic spheres, without their signs, to 0.31. The state that counts as parallel spins has a net moment of 0.48 μB per formula unit. DFT often gives a metal weak moments that the real one lacks, so this one's may not be real."]}, "run_times": {"this_property": ["r²SCAN single point with band energies, 8 runs (24 atoms, 144 k-points, spin-polarised): from 1.7 min (bands at 43 k-points) to 9.8 min (bands at 394 k-points) on 16 vCPUs (Intel Xeon), summing to 39 min.", "BoltzTraP2, band interpolation and Boltzmann transport, 4 runs (24 atoms): from 3 s (16 bands, 43 irreducible k-points) to 7 s (18 bands, 787 irreducible k-points) on 4 vCPUs, summing to 19 s.", "Together these used 10 vCPU-hours."]}}